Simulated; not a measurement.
{"material": "amorphous Si₅₅Al₄₅ oxynitride with 38% N", "nominal_atomic_percent": {"Al": 18.06, "N": 22.75, "O": 37.12, "Si": 22.07}, "how_its_cells_were_made": "The learned potential PET-MAD-S 1.6 cooled 6 melts of about 100 atoms (starting temperature 3800 to 4300 K) at 83 to 95 K/ps, with its pressure corrected to DFT's, to 45% of their starting temperature, and then to 300 K in a few ps. VASP, in r²SCAN+rVV10 without spin, then relaxed each glass's atoms and volume at 0 K. Springs kept the hot anions from pairing. So fast a quench leaves more disorder than a real glass has, and the composition may really crystallise or unmix.", "cell": "Number 3 of 6. One cell's values scatter about the glass's.", "atoms_in_the_cell": {"Al": 19, "N": 23, "O": 38, "Si": 22}, "structure": {"method": "A learned potential's quench, last relaxed in r²SCAN+rVV10 by our DFT code.", "cubic_cell_side_angstrom": 10.537, "positions_angstrom": {"Al": [[5.61, 8.59, 9.97], [9.24, 0.16, 5.82], [1.32, 4.82, 8.95], [8.58, 9.67, 3.14], [9.15, 3.95, 1.95], [9.65, 8.61, 7.54], [1.87, 9.78, 2.44], [5.07, 3.01, 4.93], [0.16, 8.47, 4.91], [9.89, 0.27, 9.18], [0.87, 4.67, 5.99], [3.88, 3.22, 9.92], [4.33, 4.92, 3.23], [6.71, 6.18, 1.1], [8.1, 1.21, 0.89], [6.23, 3.67, 0.81], [6.37, 10.36, 4.22], [3.96, 5.55, 6.37], [9.53, 3.27, 7.22]], "N": [[5.6, 3.8, 9.69], [2.21, 0.93, 3.24], [10.36, 5.31, 2.41], [6.91, 3.23, 4.94], [6.95, 8.71, 3.56], [2.68, 5.76, 3.23], [4.72, 5.81, 7.96], [7.12, 4.96, 7.3], [5.39, 10.49, 2.59], [5.06, 4.97, 5.01], [8.04, 0.56, 4.39], [3.23, 7.37, 5.79], [4.97, 10.48, 10.28], [3.98, 7.69, 9.79], [4.47, 1.91, 6.18], [4.35, 8.08, 3.71], [1.99, 6.37, 8.13], [5.47, 9.81, 5.68], [9.51, 7.96, 3.51], [7.67, 6.27, 5.26], [3.21, 2.04, 8.66], [9.02, 10.4, 7.62], [3.87, 2.1, 1.04]], "O": [[0.24, 4.29, 10.18], [0.84, 8.62, 6.81], [9.29, 2.54, 0.82], [8.88, 3.05, 8.77], [0.7, 3.81, 7.6], [6.6, 6.3, 9.86], [4.01, 3.11, 3.48], [6.5, 0.89, 7.62], [8.17, 0.64, 9.77], [0.32, 10.41, 4.9], [2.94, 4.81, 9.8], [1.47, 7.65, 0.07], [5.91, 7.94, 1.2], [7.74, 4.56, 1.07], [9.0, 2.92, 3.32], [3.17, 9.06, 1.52], [1.81, 1.68, 6.13], [9.12, 8.8, 5.75], [2.86, 9.94, 5.33], [9.51, 7.42, 0.79], [4.09, 10.24, 7.79], [1.6, 8.35, 3.69], [1.83, 3.48, 2.08], [0.35, 1.59, 9.59], [1.02, 3.95, 4.45], [10.17, 9.08, 9.42], [9.28, 2.08, 5.92], [5.43, 5.03, 1.86], [2.87, 4.08, 6.49], [7.86, 6.48, 2.55], [0.86, 6.45, 5.65], [2.39, 9.99, 9.71], [9.52, 4.76, 6.26], [0.47, 9.6, 1.42], [9.15, 6.96, 7.76], [6.51, 1.93, 1.23], [8.49, 10.31, 1.61], [6.89, 9.02, 8.84]], "Si": [[5.1, 0.87, 1.16], [7.49, 10.46, 8.45], [6.09, 5.15, 8.74], [8.28, 2.29, 4.57], [3.04, 2.45, 6.97], [4.11, 8.89, 5.27], [2.85, 7.27, 3.92], [0.11, 8.48, 0.32], [2.91, 2.3, 2.44], [2.8, 8.62, 10.53], [10.01, 2.91, 9.92], [8.45, 5.92, 6.79], [1.75, 7.28, 6.77], [6.69, 4.84, 5.57], [3.5, 6.27, 9.01], [5.47, 8.76, 2.57], [1.84, 0.6, 4.9], [1.3, 4.69, 3.05], [7.89, 7.38, 4.03], [9.54, 6.75, 2.26], [3.63, 0.41, 9.2], [5.13, 0.48, 6.83]]}}, "density": {"method": "The volume that VASP's r²SCAN+rVV10 gave after the learned potential's quench.", "known_error": "It was 4% from the measured density (root mean square) in 45 oxide glasses and dense films.", "g_per_cm3": 2.92}, "thermal_conductivity": {"method": "Calculated by the harmonic theory of Allen and Feldman, in r²SCAN+rVV10 without spin, by our plane-wave PAW DFT code. That relaxed the cell's atoms again at its volume, to 0.003 eV/Å, and found its force constants by perturbation theory, at 500 eV and Γ. They were interpolated to 4×4×4 wavevectors, with the long-ranged forces of the Born charges. A mode's diffusivity sums its couplings to the others by the heat flux, and we gave that sum's delta function a Gaussian's standard deviation of 1.6 meV, which is four spacings of the lower half of the modes. The modes have Bose–Einstein statistics, and the structure is frozen at every temperature. Anharmonicity, the long free paths of sound waves, any electrons' heat and a film's interfaces are left out.", "known_error": "It usually reads low, and it failed its check on films. For about 55 bulk oxide glasses at room temperature, it gave a median 0.8 of the measured value, and 0.65 to 1.1 for eight in ten. About a quarter of those were measured as diffusivities, which we multiplied by our own heat capacities. For 19 oxide and nitride films the median was 0.8 too, but that range was 0.5 to 1.6, and it predicted the changes between one laboratory's films no better than assuming none. In–Zn and In–Ga–Zn oxides read 0.45 to 0.75, and no oxide of Hf or Zr could be checked. Other temperatures are nearly unchecked, and the cold values can be much lower still, as Si₃N₄'s was at 100 K.", "cautions": ["Some of these results are doubtful; see the notes after them."], "at_300_k_w_per_m_k": 1.22, "along_x_y_and_z_at_300_k_w_per_m_k": [1.14, 1.3, 1.23], "by_temperature_w_per_m_k": {"100 K": 0.482, "150 K": 0.752, "200 K": 0.957, "250 K": 1.11, "300 K": 1.22, "400 K": 1.38, "500 K": 1.47, "600 K": 1.53}, "notes_on_the_results": {"cautions": ["In this cell, halving or doubling the Gaussian changes the value at 100 K by 11%."]}}, "dielectric_response": {"method": "Perturbation theory in r²SCAN+rVV10 by our DFT code, on a shifted 2×2×2 mesh, with the ions' part from the harmonic modes at Γ. One soft mode can dominate that part in a cell.", "known_error": "These weren't themselves checked against measurements. In 356 oxide cells both constants were a median 2% above those of a method in VASP, whose static constant erred by about 25% against measured oxides. That one was 1.6 to 1.8 times too high for five of nine films with much La or Zr, and only 0.4 to 0.6 of the four highest measured constants, those of Nb₂O₅, SrTa₂O₆, LaLuO₃ and a bismuth borate.", "electronic_dielectric_constant": 3.13, "static_dielectric_constant": 7.75, "mean_born_charges_e": {"Al": 2.77, "N": -2.22, "O": -1.87, "Si": 3.17}}, "run_times": ["r²SCAN+rVV10 relaxation, perturbation theory with a field and Allen–Feldman sums in our DFT code (102 atoms): 376 s on 16 vCPUs (Intel Xeon)."]}